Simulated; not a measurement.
{"formula": "Li4Ca2MgSi2N6", "space_group": "C2/m", "property": "relaxed structure and formation energy", "method": {"name": "r²SCAN", "program": "dft", "known_error": "On compounds other than oxides and halides in our tests, it missed measured formation enthalpies by 0.06 eV per atom and volumes by 1.6% on average. Its competing phases and elements may have used any of our builds. Put on one zero, their energies agreed within 0.13 meV per atom in nine of ten, but about one magnetic run in fifty ended in another state."}, "notes": ["A learned potential took the relaxation's first steps, and DFT finished it. No distortion of lower symmetry was looked for, except any that an order of spins or orbitals brings, so the crystal may be unstable against one.", "The hull is built from a list of measured and predicted phases of these elements, in the same method. Most of those were relaxed by a learned potential and then loosely by DFT, which in a few left the potential's cell as it was.", "A label such as N1 counts that element's sites, in the structure's order.", "Our list of phases has no other structure of this formula, so none was compared.", "The gap in r²SCAN is typically 20 to 30% too narrow, by our tests."], "values": {"formation_energy_eV_per_atom": -1.139, "energy_above_hull_meV_per_atom": 0, "cohesive_energy_eV_per_atom": 4.49, "band_gap_eV": 3.8, "gap_is_direct": false, "least_direct_gap_eV": 3.84, "density_g_per_cm3": 2.82, "volume_Å3_per_atom": 10.68, "magnetic_order": "none", "dimensions_of_bonding": 3, "is_polar": false, "nearest_neighbours_Å": {"Si–N": 1.74, "Li–N": 2.11, "Mg–N": 2.19, "Ca–N": 2.42}, "neighbours": {"Li": "4 N (2 at 2.11, 1 at 2.13 and 1 at 2.18 Å) [LiN₄ tetrahedron, angles 89 to 115°]", "Ca": "6 N (2 at 2.42, 2 at 2.48 and 2 at 2.53 Å) [CaN₆ octahedron, angles 73 to 97°]", "Mg": "6 N (4 at 2.19 and 2 at 2.94 Å), 2 Si at 2.67 Å and 4 Li at 2.91 Å [MgN₆ octahedron, uneven bonds, angles 80 to 100°]", "Si": "4 N (2 at 1.74, 1 at 1.79 and 1 at 1.82 Å), 2 Li at 2.45 Å and 1 Si at 2.47 Å [SiN₄ tetrahedron, angles 94 to 114°]", "N1": "2 Si at 1.79 and 1.82 Å (86° apart), 2 Li at 2.11 Å, 2 Ca at 2.53 Å and 1 Mg at 2.94 Å", "N2": "1 Si at 1.74 Å, 3 Li (1 at 2.11, 1 at 2.13 and 1 at 2.18 Å), 1 Mg at 2.19 Å and 2 Ca at 2.42 and 2.48 Å"}, "shortest_distances_of_other_pairs_Å": {"Li–Li": 2.25, "Li–Ca": 2.77, "Ca–Si": 2.95, "Ca–Mg": 3.15, "Ca–Ca": 3.26}, "lowest_mixture_of_other_formulas": [{"formula": "Li4Ca3Si2N6", "space_group": "C2/m", "share_of_atoms": 0.556, "formation_energy_eV_per_atom": -1.159, "structure_is_from": "the Materials Project"}, {"formula": "CaMg3SiN4", "space_group": "I4_1/a", "share_of_atoms": 0.2, "formation_energy_eV_per_atom": -1.2, "structure_is_from": "the Materials Project"}, {"formula": "Li5SiN3", "space_group": "C2/m", "share_of_atoms": 0.133, "formation_energy_eV_per_atom": -0.896, "structure_is_from": "our own calculations"}, {"formula": "Li2SiN2", "space_group": "I-42d", "share_of_atoms": 0.111, "formation_energy_eV_per_atom": -1.118, "structure_is_from": "our own calculations"}], "energy_above_that_mixture_meV_per_atom": -12}, "structure": {"cell": {"a": 5.876, "b": 9.774, "c": 5.597, "beta": 94.88}, "sites": [["Li", "8j", 0.1611, 0.1711, 0.6244], ["Ca", "4g", 0, 0.3221, 0], ["Mg", "2a", 0, 0, 0], ["Si", "4i", 0.3213, 0, 0.3674], ["N", "4i", 0.378, 0, 0.6873], ["N", "8j", 0.1776, 0.1442, 0.2521]], "relaxed_in": "r²SCAN", "before_relaxation": {"source": "a calculated one from the Materials Project", "space_group": "C2/m", "cell": {"a": 5.928, "b": 9.826, "c": 5.643, "beta": 94.94}, "sites": [["Li", "8j", 0.1611, 0.171, 0.6247], ["Ca", "4g", 0, 0.322, 0], ["Mg", "2a", 0, 0, 0], ["Si", "4i", 0.3217, 0, 0.367], ["N", "4i", 0.3779, 0, 0.6869], ["N", "8j", 0.178, 0.1446, 0.2521]]}}, "notes_on_the_results": {"notes": ["Through its 4 N, Li shares edges with 2 Li, 2 Ca, 1 Mg and 1 Si, and corners with 3 Li (Li–N–Li 101 to 105°), 4 Ca, 2 Mg and 3 Si. Through its 6 N, Ca shares edges with 4 Li, 3 Ca, 3 Mg and 2 Si, and corners with 8 Li and 4 Si. Through its 6 N, Mg shares edges with 4 Li, 6 Ca and 2 Si, and corners with 8 Li and 4 Si. Through its 4 N, Si shares edges with 2 Li, 2 Ca, 1 Mg and 1 Si, and corners with 6 Li, 4 Ca and 2 Mg.", "The formation energy is relative to bcc Li, fcc Ca, hcp Mg, diamond Si and N₂ molecules.", "The relaxed crystal is itself among the listed phases, one from the Materials Project, and the Materials Project or the COD lists a sample in its space group.", "No moments survive from a start with parallel spins.", "The band gap is indirect, from a point near k = (0.24, 1, 0.21) to the zone-boundary point k = (0, 1, 0). The least direct gap lies at the zone-boundary point k = (0, 1, 0). Here k is in the reciprocal axes of the conventional cell."]}, "run_times": {"relaxation_and_ground_state": ["r²SCAN single point, 2 runs (15 atoms): 8 s (60 k-points, spin-polarised) and 8 s (240 k-points) on 4 vCPUs (AMD EPYC).", "r²SCAN relaxation (15 atoms, 60 k-points, 5 steps): 6 s on 16 vCPUs (AMD EPYC).", "r²SCAN single point with band energies (15 atoms, 60 k-points, bands at 136 k-points): 9 s on 16 vCPUs (AMD EPYC).", "r²SCAN single point with band energies, 2 runs (15 atoms, 60 k-points): 6 s (bands at 10 k-points) and 7 s (bands at 31 k-points) on 4 vCPUs (AMD EPYC).", "Together these used 5.9 vCPU-minutes."]}}